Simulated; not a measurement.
{"series": "Wet etching of Zr(OH)₃–OZr(OH)₃, with 4 further water molecules", "what_changes": "the etchant", "about": "These values are gathered from the members' own records, and the series may have further members that aren't given here. A pair of members is compared in the methods that have both. The methods disagree on it if two put it in opposite orders, each by more than any stated margin, and it's otherwise too close to tell if one is within that margin. Signs are counted likewise. A percentage is null where the mean size is within the margin. Agreement between methods doesn't show that they're right.", "quantities": [{"quantity": "the free-energy barrier at 25 °C, in kJ/mol, as the largest rise from the separate reactants, their complex or an intermediate", "methods_and_checks": ["Each cluster is a free molecule, whose name gives the bond that breaks after a dash, or as atoms 1 and 2 of its SMILES, and one step's rate isn't a film's etch rate. The functionals' values are def2-TZVPD single points by PySCF 2.15.1, in SMD water unless another continuum is named, on B3LYP-D4's structures, which a learned potential proposed, and with B3LYP-D4's vibrations. Any CCSD(T) is Psi4 1.11's DLPNO, with MP2's correction to the basis limit and ωB97M-V's solvation. The separate reactants are the cluster alone, and the etchant with its waters, each at 1 mol/L but for water, which is pure. Every method's barrier is along the path whose top is the lowest found by ωB97M-V, though it may start from a minimum beside that path, and every method's highest free energy is on that same path, which needn't be the lowest by the other methods. These calculations missed their check against measurements. ωB97M-V's barriers are 13 kJ/mol (17%) off on average for molecules in water, and order 49 of 53 clearly different pairs rightly, but its differences are about as far off as the measured ones are large. Against films' etch rates it's 27 kJ/mol (30%) off for Si, Ge and their compounds, and 44 (54%) too low for metals' oxides. It orders only 24 of 35 clear pairs of films rightly, and wrongly makes nitride faster than silica in dilute HF, and Ge slower than Si in H₂O₂.", "A metal starts with at most four neighbours here, fewer than it has in many solids, and so may react far more easily than its film. Its levels include its uptake of water, which is taken to be fast, so they aren't like for like with a nonmetal's. It can take up only the case's own few waters, which it shares with any second metal, so it may still have too few.", {"for": ["OH⁻", "H₃O⁺ (hydrolysis)"], "about": "Water's own path also runs in such a bath, so a barrier above water's doesn't mean that this etchant slows the step."}], "members": [{"member": "water", "note": "Hydrolysis.", "ωB97M-V": 51.0, "PBE0-D3(BJ)": 44.9, "r²SCAN-D4": 45.4, "LC-ωPBE-D3(BJ)": 50.3, "ωB97M-V in C-PCM": 59.0}, {"member": "OH⁻", "note": "Hydrolysis.", "ωB97M-V": 45.8, "PBE0-D3(BJ)": 36.8, "r²SCAN-D4": 39.2, "LC-ωPBE-D3(BJ)": 45.1, "ωB97M-V in C-PCM": 43.8}, {"member": "H₃O⁺ (hydrolysis)", "note": "Hydrolysis.", "ωB97M-V": 55.1, "PBE0-D3(BJ)": 46.7, "r²SCAN-D4": 47.9, "LC-ωPBE-D3(BJ)": 53.3, "ωB97M-V in C-PCM": 64.8}, {"member": "HF", "note": "Binding first.", "ωB97M-V": 55.9, "PBE0-D3(BJ)": 47.1, "r²SCAN-D4": 46.6, "LC-ωPBE-D3(BJ)": 52.3, "ωB97M-V in C-PCM": 67.3}, {"member": "F⁻", "note": "Binding first.", "ωB97M-V": 52.1, "PBE0-D3(BJ)": 51.1, "r²SCAN-D4": 44.7, "LC-ωPBE-D3(BJ)": 53.2, "ωB97M-V in C-PCM": 54.1}, {"member": "HF₂⁻", "note": "Binding first.", "ωB97M-V": 57.6, "PBE0-D3(BJ)": 53.6, "r²SCAN-D4": 48.6, "LC-ωPBE-D3(BJ)": 58.4, "ωB97M-V in C-PCM": 45.1}, {"member": "H₃PO₄", "note": "Binding first. Its record lists a doubt.", "ωB97M-V": 58.9, "PBE0-D3(BJ)": 57.8, "r²SCAN-D4": 55.3, "LC-ωPBE-D3(BJ)": 60.3, "ωB97M-V in C-PCM": 86.1}], "agreement": {"margin": 4.0, "all methods": {"on_each_member's_sign": {"agree": 7, "disagree": 0}, "on_each_pair's_order": {"agree": 7, "disagree": 6, "too_close_to_tell": 8}}, "PBE0-D3(BJ) against ωB97M-V": {"on_each_member's_sign": {"agree": 7, "disagree": 0}, "on_each_pair's_order": {"agree": 9, "disagree": 0, "too_close_to_tell": 12}, "mean_difference": -5.49, "mean_absolute_difference_as_percent_of_the_mean_size": 10.2, "mean_absolute_difference_in_changes_between_members_as_percent_of_their_mean_size": 77.8}, "r²SCAN-D4 against ωB97M-V": {"on_each_member's_sign": {"agree": 7, "disagree": 0}, "on_each_pair's_order": {"agree": 8, "disagree": 0, "too_close_to_tell": 13}, "mean_difference": -6.96, "mean_absolute_difference_as_percent_of_the_mean_size": 12.9, "mean_absolute_difference_in_changes_between_members_as_percent_of_their_mean_size": 43.9}, "LC-ωPBE-D3(BJ) against ωB97M-V": {"on_each_member's_sign": {"agree": 7, "disagree": 0}, "on_each_pair's_order": {"agree": 10, "disagree": 0, "too_close_to_tell": 11}, "mean_difference": -0.5, "mean_absolute_difference_as_percent_of_the_mean_size": 2.7, "mean_absolute_difference_in_changes_between_members_as_percent_of_their_mean_size": 39.6}, "ωB97M-V in C-PCM against ωB97M-V": {"on_each_member's_sign": {"agree": 7, "disagree": 0}, "on_each_pair's_order": {"agree": 9, "disagree": 2, "too_close_to_tell": 10}, "mean_difference": 6.26, "mean_absolute_difference_as_percent_of_the_mean_size": 19.3, "mean_absolute_difference_in_changes_between_members_as_percent_of_their_mean_size": 272.8}}}, {"quantity": "the path's highest free energy above the separate reactants at 25 °C, in kJ/mol", "methods_and_checks": ["Each cluster is a free molecule, whose name gives the bond that breaks after a dash, or as atoms 1 and 2 of its SMILES, and one step's rate isn't a film's etch rate. The functionals' values are def2-TZVPD single points by PySCF 2.15.1, in SMD water unless another continuum is named, on B3LYP-D4's structures, which a learned potential proposed, and with B3LYP-D4's vibrations. Any CCSD(T) is Psi4 1.11's DLPNO, with MP2's correction to the basis limit and ωB97M-V's solvation. The separate reactants are the cluster alone, and the etchant with its waters, each at 1 mol/L but for water, which is pure. Every method's barrier is along the path whose top is the lowest found by ωB97M-V, though it may start from a minimum beside that path, and every method's highest free energy is on that same path, which needn't be the lowest by the other methods. These calculations missed their check against measurements. ωB97M-V's barriers are 13 kJ/mol (17%) off on average for molecules in water, and order 49 of 53 clearly different pairs rightly, but its differences are about as far off as the measured ones are large. Against films' etch rates it's 27 kJ/mol (30%) off for Si, Ge and their compounds, and 44 (54%) too low for metals' oxides. It orders only 24 of 35 clear pairs of films rightly, and wrongly makes nitride faster than silica in dilute HF, and Ge slower than Si in H₂O₂.", "A metal starts with at most four neighbours here, fewer than it has in many solids, and so may react far more easily than its film. Its levels include its uptake of water, which is taken to be fast, so they aren't like for like with a nonmetal's. It can take up only the case's own few waters, which it shares with any second metal, so it may still have too few.", {"for": ["OH⁻", "H₃O⁺ (hydrolysis)"], "about": "Water's own path also runs in such a bath, so a barrier above water's doesn't mean that this etchant slows the step."}], "members": [{"member": "water", "ωB97M-V": -41.2, "PBE0-D3(BJ)": -17.9, "r²SCAN-D4": -42.0, "LC-ωPBE-D3(BJ)": -37.7, "ωB97M-V in C-PCM": -77.4}, {"member": "OH⁻", "ωB97M-V": -73.2, "PBE0-D3(BJ)": -47.9, "r²SCAN-D4": -68.4, "LC-ωPBE-D3(BJ)": -65.4, "ωB97M-V in C-PCM": -129.4}, {"member": "H₃O⁺ (hydrolysis)", "ωB97M-V": -74.1, "PBE0-D3(BJ)": -50.7, "r²SCAN-D4": -67.6, "LC-ωPBE-D3(BJ)": -71.2, "ωB97M-V in C-PCM": -106.9}, {"member": "HF", "ωB97M-V": -61.9, "PBE0-D3(BJ)": -39.7, "r²SCAN-D4": -63.1, "LC-ωPBE-D3(BJ)": -55.7, "ωB97M-V in C-PCM": -91.4}, {"member": "F⁻", "ωB97M-V": -34.1, "PBE0-D3(BJ)": -0.5, "r²SCAN-D4": -31.5, "LC-ωPBE-D3(BJ)": -22.0, "ωB97M-V in C-PCM": -89.5}, {"member": "HF₂⁻", "ωB97M-V": -58.8, "PBE0-D3(BJ)": -24.4, "r²SCAN-D4": -58.6, "LC-ωPBE-D3(BJ)": -48.0, "ωB97M-V in C-PCM": -110.5}, {"member": "H₃PO₄", "ωB97M-V": -80.6, "PBE0-D3(BJ)": -57.7, "r²SCAN-D4": -75.6, "LC-ωPBE-D3(BJ)": -81.3, "ωB97M-V in C-PCM": -84.4}], "agreement": {"margin": 4.0, "all methods": {"on_each_member's_sign": {"agree": 6, "disagree": 0, "too_close_to_tell": 1}, "on_each_pair's_order": {"agree": 11, "disagree": 8, "too_close_to_tell": 2}}, "PBE0-D3(BJ) against ωB97M-V": {"on_each_member's_sign": {"agree": 6, "disagree": 0, "too_close_to_tell": 1}, "on_each_pair's_order": {"agree": 19, "disagree": 0, "too_close_to_tell": 2}, "mean_difference": 26.4, "mean_absolute_difference_as_percent_of_the_mean_size": 43.7, "mean_absolute_difference_in_changes_between_members_as_percent_of_their_mean_size": 27.3}, "r²SCAN-D4 against ωB97M-V": {"on_each_member's_sign": {"agree": 7, "disagree": 0}, "on_each_pair's_order": {"agree": 19, "disagree": 0, "too_close_to_tell": 2}, "mean_difference": 2.44, "mean_absolute_difference_as_percent_of_the_mean_size": 5.0, "mean_absolute_difference_in_changes_between_members_as_percent_of_their_mean_size": 17.9}, "LC-ωPBE-D3(BJ) against ωB97M-V": {"on_each_member's_sign": {"agree": 7, "disagree": 0}, "on_each_pair's_order": {"agree": 19, "disagree": 0, "too_close_to_tell": 2}, "mean_difference": 6.09, "mean_absolute_difference_as_percent_of_the_mean_size": 10.4, "mean_absolute_difference_in_changes_between_members_as_percent_of_their_mean_size": 26.6}, "ωB97M-V in C-PCM against ωB97M-V": {"on_each_member's_sign": {"agree": 7, "disagree": 0}, "on_each_pair's_order": {"agree": 11, "disagree": 6, "too_close_to_tell": 4}, "mean_difference": -37.9, "mean_absolute_difference_as_percent_of_the_mean_size": 62.7, "mean_absolute_difference_in_changes_between_members_as_percent_of_their_mean_size": 103.7}}}, {"quantity": "the free energy of the whole reaction with the neutral reagent, between separate molecules with no explicit water at 25 °C, in kJ/mol", "methods_and_checks": ["Each cluster is a free molecule, whose name gives the bond that breaks after a dash, or as atoms 1 and 2 of its SMILES, and one step's rate isn't a film's etch rate. The functionals' values are def2-TZVPD single points by PySCF 2.15.1, in SMD water unless another continuum is named, on B3LYP-D4's structures, which a learned potential proposed, and with B3LYP-D4's vibrations. Any CCSD(T) is Psi4 1.11's DLPNO, with MP2's correction to the basis limit and ωB97M-V's solvation. The separate reactants are the cluster alone, and the etchant with its waters, each at 1 mol/L but for water, which is pure.", "Against eight measured equilibria, ωB97M-V's net reactions are 28 kJ/mol (109%) too favourable for the four in which HF replaces a borate's OH, and 6 (47%) off on average for the rest.", {"for": ["HF"], "about": "Against the NBS tables (Wagman et al., J. Phys. Chem. Ref. Data 11, Suppl. 2, 1982), ωB97M-V in SMD hydrates a lone HF 14 kJ/mol (43%) too weakly, and a water 4 kJ/mol (16%) too strongly, which by itself makes the side with HF too high."}], "members": [{"member": "water", "ωB97M-V": 3.5, "PBE0-D3(BJ)": 7.0, "r²SCAN-D4": 6.9, "LC-ωPBE-D3(BJ)": 4.0, "CCSD(T)": 14.0, "ωB97M-V in C-PCM": -0.5}, {"member": "HF", "ωB97M-V": -51.7, "PBE0-D3(BJ)": -47.3, "r²SCAN-D4": -50.2, "LC-ωPBE-D3(BJ)": -54.2, "CCSD(T)": -39.8, "ωB97M-V in C-PCM": -50.4}, {"member": "H₃PO₄", "ωB97M-V": -19.7, "PBE0-D3(BJ)": -18.8, "r²SCAN-D4": -15.9, "LC-ωPBE-D3(BJ)": -23.1, "CCSD(T)": -13.1, "ωB97M-V in C-PCM": -10.2}], "agreement": {"margin": 4.0, "all methods": {"on_each_member's_sign": {"agree": 2, "disagree": 0, "too_close_to_tell": 1}, "on_each_pair's_order": {"agree": 3, "disagree": 0}}, "PBE0-D3(BJ) against ωB97M-V": {"on_each_member's_sign": {"agree": 2, "disagree": 0, "too_close_to_tell": 1}, "on_each_pair's_order": {"agree": 3, "disagree": 0}, "mean_difference": 2.93, "mean_absolute_difference_as_percent_of_the_mean_size": 11.7, "mean_absolute_difference_in_changes_between_members_as_percent_of_their_mean_size": 6.3}, "r²SCAN-D4 against ωB97M-V": {"on_each_member's_sign": {"agree": 2, "disagree": 0, "too_close_to_tell": 1}, "on_each_pair's_order": {"agree": 3, "disagree": 0}, "mean_difference": 2.9, "mean_absolute_difference_as_percent_of_the_mean_size": 11.6, "mean_absolute_difference_in_changes_between_members_as_percent_of_their_mean_size": 4.2}, "LC-ωPBE-D3(BJ) against ωB97M-V": {"on_each_member's_sign": {"agree": 2, "disagree": 0, "too_close_to_tell": 1}, "on_each_pair's_order": {"agree": 3, "disagree": 0}, "mean_difference": -1.8, "mean_absolute_difference_as_percent_of_the_mean_size": 8.5, "mean_absolute_difference_in_changes_between_members_as_percent_of_their_mean_size": 7.1}, "CCSD(T) against ωB97M-V": {"on_each_member's_sign": {"agree": 2, "disagree": 0, "too_close_to_tell": 1}, "on_each_pair's_order": {"agree": 3, "disagree": 0}, "mean_difference": 9.67, "mean_absolute_difference_as_percent_of_the_mean_size": 38.7, "mean_absolute_difference_in_changes_between_members_as_percent_of_their_mean_size": 9.6}, "ωB97M-V in C-PCM against ωB97M-V": {"on_each_member's_sign": {"agree": 2, "disagree": 0, "too_close_to_tell": 1}, "on_each_pair's_order": {"agree": 3, "disagree": 0}, "mean_difference": 2.27, "mean_absolute_difference_as_percent_of_the_mean_size": 19.8, "mean_absolute_difference_in_changes_between_members_as_percent_of_their_mean_size": 24.5}}}]}